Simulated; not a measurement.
{"formula": "Ti6Nb2Mo", "space_group": "P-3m1", "property": "magnetic ordering temperature, exchange couplings and magnons", "method": {"name": "r²SCAN linear response, with a classical Monte Carlo", "program": "The DFT code and UppASD 6.0.2"}, "notes": ["The spins are turned slightly, with all the electrons free to relax, and the energy is mapped on E = −Σ J e·e over pairs of unit vectors, so a positive J favours parallel spins.", "The model leaves out anisotropy, which can hold a collinear order against a small gain.", "The Curie–Weiss temperature is much rougher than an ordering temperature, and can have the wrong sign where couplings compete.", "A coupling's neighbours are the number of such pairs that an atom of its first site has, on average.", "An element's sites are numbered as they come in the structure.", "The remaining notes are on the crystal's structure and ground state.", "r²SCAN can give a metal moments that are too large, or that the real one lacks, and can choose the wrong order."], "caution": "Some of these results are doubtful; see the notes after them.", "values": {"curie_temperature_K": null, "mean_field_temperature_K": 595, "curie_weiss_temperature_K": 456, "model_keeps_the_order": false, "magnon_bandwidth_meV": null, "mean_spins_with_what_they_induce_μB": {"Ti1": 0.91, "Ti2": 0.54, "Ti3": 1.24, "Mo": 0.53}, "chief_couplings": [{"pair": "Ti2–Mo", "distance_Å": 2.76, "neighbours": 3, "spins": "opposed", "J_meV": -5.5}, {"pair": "Ti1–Ti3", "distance_Å": 2.77, "neighbours": 3, "spins": "parallel", "J_meV": 22.0}, {"pair": "Ti1–Ti3", "distance_Å": 4.69, "neighbours": 3, "spins": "parallel", "J_meV": 8.6}, {"pair": "Ti2–Ti3", "distance_Å": 2.77, "neighbours": 1, "spins": "parallel", "J_meV": 5.5}, {"pair": "Ti2–Ti3", "distance_Å": 2.83, "neighbours": 3, "spins": "parallel", "J_meV": 9.2}, {"pair": "Ti1–Mo", "distance_Å": 2.81, "neighbours": 1, "spins": "opposed", "J_meV": -8.6}, {"pair": "Ti1–Ti1", "distance_Å": 3.0, "neighbours": 1, "spins": "parallel", "J_meV": 7.7}, {"pair": "Ti3–Mo", "distance_Å": 3.25, "neighbours": 3, "spins": "opposed", "J_meV": -9.8}, {"pair": "Ti1–Ti2", "distance_Å": 3.27, "neighbours": 3, "spins": "parallel", "J_meV": -10.9}, {"pair": "Ti2–Ti2", "distance_Å": 3.13, "neighbours": 3, "spins": "parallel", "J_meV": -7.4}]}, "structure": {"cell": {"a": 4.547, "c": 8.622}, "sites": [["Ti", "2c", 0, 0, 0.3263], ["Ti", "2d", "1/3", "2/3", 0.0994], ["Ti", "2d", "1/3", "2/3", 0.7777], ["Nb", "2d", "1/3", "2/3", 0.4443], ["Mo", "1a", 0, 0, 0]], "relaxed_in": "r²SCAN", "starting_structure": "a calculated one from the Alexandria database"}, "ground_state": {"method": "r²SCAN", "program": "dft", "energy_above_hull_meV_per_atom": 59, "magnetic_order": "ferromagnetic"}, "notes_on_the_results": {"notes": ["In this calculation it is a metal.", "All of one atom's couplings add up to: Ti1 +154, Ti2 +34.7, Ti3 +192, Mo +69.0 meV. In such a sum each counts as positive where it favours this order. The model fades them out between 12 and 24 Å, and each sum is of the faded ones, though the chief couplings are given whole. Couplings that aren't listed change these sums markedly. In the model, parallel spins lie 19 meV per spin above this order, with the structure held.", "Cooled in UppASD, the model ends in a spiral or canted state, 0.24 meV per spin below this order. That gain is 0.4% of the cooled state's energy. In that state the Ti2–Ti2 pairs at 3.13 Å that are parallel in this order have a mean cosine of +0.42, and the Ti1–Ti2 pairs at 3.27 Å that are parallel in this order have a mean cosine of +0.67.", "In a classical Monte Carlo (UppASD) the cooled state orders at 435 K, against 595 K in mean field. Since that state isn't the collinear order that was calculated, only the mean-field figure, which is nearly the same for both, is given as a value. Pairs with the small moments of Ti1, Ti2 and Mo carry 91% of the couplings. Such moments change their size as they turn, which the model leaves out, so the temperatures are rough. In a ferrimagnet the Curie–Weiss temperature describes only the susceptibility far above the transition, and says little about the transition itself.", "The response is on a k-mesh of 726 points, with a smearing of 0.1 eV.", "A metal's distant couplings converge slowly. In our test on 142 metals of up to 16 atoms, by the force theorem, a k-mesh 1.5 times as fine, with the couplings faded out by 36 Å, changed the mean-field temperature by a median 1%. It changed those stiffnesses and magnon speeds that we would give as values by a median 3%, and one in ten by over 14%, and it reversed the order's stability against small turns in 9 of the metals."]}, "run_times": {"this_property": ["r²SCAN single point (9 atoms, 144 k-points, spin-polarised, light settings): 13 s on 4 vCPUs (AMD EPYC).", "r²SCAN single point with exchange couplings (9 atoms, 726 k-points, spin-polarised): 9.7 min on 8 vCPUs (Intel Xeon).", "UppASD, classical Heisenberg Monte Carlo temperature scan with the model's ground state (7 spins and 9,239 couplings per cell, supercells of some thousands of spins): 13 min on 4 vCPUs (AMD EPYC).", "Together these used 2.2 vCPU-hours."]}}